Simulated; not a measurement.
{"title": "Diffusion of Zr through Al₃Sc, by Al vacancies", "series": ["Guests in Al₃Sc, on the Al site", "Zr in intermetallic compounds, on a host atom's site"], "method": "Plane-wave PAW DFT in our DFT code, in a neutral periodic cell of the ideal crystal, of fixed size, at 0 K, with no zero-point energy or spin–orbit coupling. The learned potential PET-OMat-S 1.0 proposed starting structures, and gives none of the values. r²SCAN relaxed them with quicker settings: a 2×2×2 k-mesh, a smearing of 0.2 eV, coarser grids, larger cores for a host's late metals, and plane waves that fade out around 390 eV. r²SCAN's energies are single points at those structures, on a 6×6×6 mesh (interpolated from a coarser one) with that cutoff at 390 eV and a search for lower electronic and magnetic states, and are extrapolated from a smearing of 0.1 eV to none. PBEsol, RPBE and optB86b-vdW gave single points on the coarse mesh, with spin only where r²SCAN has moments and with those structures stretched to each one's own lattice, and take r²SCAN's correction for the mesh.", "search": "The potential found 11 forms and tried 52 paths between them. r²SCAN then made 11 relaxations, screened the saddles that could matter by single points, and made 5 climbing-image elastic bands, from bent starts. No saddle's vibrations were calculated. The search allows one vacancy, within 5.3 Å of the guest, and at most one host atom on a wrong site, so it leaves out clusters of vacancies. This is diffusion through the perfect lattice, while in a real film grain boundaries are often much faster.", "definitions": "The migration barrier is the highest saddle of the lowest path found on which the guest can travel without end, over the defect's lowest form. The pair has to travel as a whole, so the vacancy must also get round the guest, or leave it and come back. A binding energy is positive where the two attract. The activation energies are the highest saddle over the lone guest on its site, with and without the cost of making the vacancy, and hold at low temperature while few guests are paired. But where a vacancy costs less than the binding energy, most guests on these sites are paired in equilibrium, so the one with equilibrium vacancies counts from the pair, and equals the migration barrier. Clusters aren't allowed for. A guest that prefers another sort of site has to pay that difference too. A removed host atom goes to a reservoir at either of two limits. Each is where the host meets that pure element (face-centred cubic Al; hexagonal close-packed Sc) or, if that comes first, where the other element's vacancies cost nothing. Each method has its own limits, which are named as in r²SCAN. These are outer bounds, which ignore antisites, the host's other compounds and any that the guest would form. A relaxation volume is by how much the defect would swell a free crystal, and directions are on the conventional cell's three axes.", "known_errors": "Against measurements, the main method's activation energies with equilibrium vacancies, taken at a pure element's chemical potential or midway between the two and not at these records' narrower limits, were 51% off on average (2.25 eV, and at worst 101% too high, for Mo in MoSi₂) for 10 cases in TiC, ZrC, NbC, NiAl, MoSi₂, TiSi₂, CoSi₂ and TiN, and 9 were too high. That misses our mark for the values. The other functionals erred alike. The cell's size and the search's limits explain a part. The rest, which wasn't tested, is probably that real samples are off stoichiometry, and diffuse by clusters of defects or along boundaries. So diffusion in a real film may be many decades faster. The barrier wasn't checked apart from the other terms. In tests, a final mesh 1.6 times as dense moved 9 barriers by 0.01 eV on average (0.4% of their size, and 0.03 eV at most), and 21 vacancies' formation energies by 0.03 eV on average (1.4% of their size, and 0.13 eV at most). Cells of twice the size moved 14 barriers by 0.09 eV on average (3.0% of their size, and 0.39 eV at most), and 12 vacancies' formation energies by 0.07 eV on average (2.3% of their size, and 0.29 eV at most). VASP in our DFT code's place moved 7 barriers by 0.01 eV on average (0.3% of their size, and 0.02 eV at most), and 4 vacancies' formation energies by 0.01 eV on average (0.3% of their size, and 0.02 eV at most). The search can miss a lower path or form. Of 53 routes that a test searched again, twice as hard and with other potentials, 4 ended with a saddle or a resting form over 0.1 eV lower, and 2 with one that much higher, by up to 23% of the barrier. Binding energies are less sure in proportion. The denser mesh moved 7 of them by 0.03 eV on average (9% of their size, and 0.06 eV at most), and the larger cells moved 10 by 0.04 eV (10%, and 0.14 eV at most).", "doubts": ["Some of these results are doubtful; see the notes after them."], "host": {"name": "Al₃Sc", "structure": "Cu₃Au type", "space_group": "Pm-3m (221)", "r²SCAN lattice constants, Å": [4.087, 4.087, 4.087], "r²SCAN bulk modulus, GPa": 94, "supercell": "108 sites, at least 12.26 Å from their images", "formation energy, eV per atom": {"r²SCAN": -0.49, "PBEsol": -0.47, "RPBE": -0.44, "optB86b-vdW": -0.48}, "r²SCAN mean Bader charges, e": {"Al": -0.42, "Sc": 1.25}, "r²SCAN chemical potentials, in eV from the pure elements'": {"Al-rich": {"Al": 0.0, "Sc": -1.97}, "Sc-rich": {"Al": -0.66, "Sc": 0.0}}}, "values": {"migration barrier, eV": {"r²SCAN": 1.68, "PBEsol": 1.53, "RPBE": 1.47, "optB86b-vdW": 1.48}, "vacancy's formation energy, eV": {"against pure Al": {"r²SCAN": 1.51, "PBEsol": 1.57, "RPBE": 1.35, "optB86b-vdW": 1.45}, "Al-rich": {"r²SCAN": 1.51, "PBEsol": 1.57, "RPBE": 1.35, "optB86b-vdW": 1.45}, "Sc-rich": {"r²SCAN": 0.86, "PBEsol": 0.94, "RPBE": 0.76, "optB86b-vdW": 0.81}}, "activation energy with equilibrium vacancies, eV": {"Al-rich": {"PBEsol": 2.56, "RPBE": 2.29, "optB86b-vdW": 2.4}, "Sc-rich": {"RPBE": 1.7, "optB86b-vdW": 1.76}}, "r²SCAN binding energy of a pair 5.01 Å apart, partly with the quicker settings, eV": 0.03, "the path's highest hop that moves the guest": {"in which": "the guest moves 2.13 Å", "its top over the lowest pair, eV": {"r²SCAN": 0.88, "PBEsol": 0.83, "RPBE": 0.89, "optB86b-vdW": 0.86}}, "directions": "That barrier is for travel in all three dimensions."}, "rates": {"about": "Each is log₁₀ of a rate in s⁻¹, as ν exp(−E/kT) with that functional's energy. ν is 4.8 THz, the frequency in a sine-shaped well of the limiting hop's r²SCAN height, length and mass. That leaves out the entropy and the number of equivalent hops, which can add two or more decades, and an error of 0.1 eV is 0.75 decades at 400 °C.", "one pair's passages over the highest saddle": {"100 °C": {"r²SCAN": -10.0, "PBEsol": -8.0, "RPBE": -7.1, "optB86b-vdW": -7.2}, "400 °C": {"r²SCAN": 0.1, "PBEsol": 1.2, "RPBE": 1.7, "optB86b-vdW": 1.6}, "800 °C": {"r²SCAN": 4.8, "PBEsol": 5.5, "RPBE": 5.8, "optB86b-vdW": 5.8}}}, "the lowest form, in r²SCAN": {"form": "The guest is on a site of Sc, 0.09 Å from its centre. Empty or shared site: Al (2.9 Å from the guest). An atom of Sc (3.0 Å from the guest) stands on a site of Al.", "guest's nearest atoms' distances, Å": {"Al": [2.8, 2.85, 2.85, 2.87, 2.87, 2.87, 2.92, 2.92, 2.92, 2.92], "Sc": [2.97]}, "guest's Bader charge, e": 0.78, "guest's Bader volume, Å³": 17.5, "guest's moment, μB": 0.0, "relaxation volume, Å³": 10.4, "atoms around the guest (x y z from it, Å)": "Al -2.02 1.94 0.00; Al 0.04 1.98 2.06; Al 0.03 1.98 -2.06; Al 2.09 1.97 0.00; Al -2.02 -0.11 2.04; Al -2.02 -0.11 -2.04; Al 2.08 -0.07 2.04; Al 2.08 -0.07 -2.04; Al -0.03 -2.13 -2.00; Al -0.03 -2.13 2.00; Sc 2.07 -2.14 0.00"}, "the highest saddle, in r²SCAN": {"on a hop in which": "an atom of Al moves 2.79 Å", "that atom's nearest atoms' distances, Å": {"Al": [2.56, 2.56, 3.11, 3.3], "Sc": [2.75, 2.76], "Zr": [2.88]}, "guest's nearest atoms' distances, Å": {"Al": [2.84, 2.88, 2.91, 2.92, 2.92, 2.93, 2.93, 2.94], "Sc": [2.97, 2.97, 3.01, 3.01]}, "guest's Bader charge, e": 0.48, "guest's Bader volume, Å³": 18.9, "guest's moment, μB": 0.0, "relaxation volume, Å³": 15.3, "atoms around the guest (x y z from it, Å)": "Al 0.00 2.09 1.92; Al 0.00 -0.91 2.73; Al 0.00 -2.00 -2.12; Al -2.22 0.04 1.89; Al 2.22 0.04 1.89; Al 2.01 0.02 -2.14; Al -2.01 0.02 -2.14; Al 0.00 2.03 -2.13; Sc 2.13 -2.07 -0.12; Sc -2.13 -2.07 -0.11; Sc 2.11 2.14 -0.12; Sc -2.11 2.14 -0.12"}, "path": {"about": "Energies here are r²SCAN's with the quicker settings, over form A, which is the lowest with the final ones. These hops can be repeated without end, and each round advances the guest by 2.36 Å along [1 1 -1] on average.", "forms": {"A": {"energy, eV": 0.0, "form": "The guest is on a site of Sc, 0.09 Å from its centre. Empty or shared site: Al (2.9 Å from the guest). An atom of Sc (3.0 Å from the guest) stands on a site of Al."}, "B": {"energy, eV": 0.42, "form": "The guest is on a site of Al, 0.0 Å from its centre. Empty site: Al (4.1 Å from the guest)."}, "C": {"energy, eV": 0.59, "form": "The guest is on a site of Al, 0.4 Å from its centre. Empty site: Al (2.5 Å from the guest)."}, "D": {"energy, eV": 0.55, "form": "The guest is on a site of Al, 0.12 Å from its centre. Empty site: Al (4.0 Å from the guest)."}}, "hops": [{"from": "B", "to": "C", "in which": "an atom of Al moves 2.72 Å", "top, eV": 1.25}, {"from": "C", "to": "D", "in which": "an atom of Al moves 2.79 Å", "top, eV": 1.55}, {"from": "D", "to": "C", "in which": "an atom of Al moves 2.79 Å", "top, eV": 1.55}, {"from": "C", "to": "C", "in which": "the guest moves 2.13 Å", "top, eV": 0.89}, {"from": "C", "to": "B", "in which": "an atom of Al moves 2.72 Å", "top, eV": 1.25}]}, "notes_on_the_results": {"doubts": ["A host atom's hop limits the path, and atoms can take wrong sites well under its top. Cycles with two host atoms on wrong sites weren't tried, so the barrier is an upper bound.", "The host's atoms are arranged otherwise in the lowest pair than round the lone vacancy. The other methods take r²SCAN's choice for each, which may itself make their binding energies differ."]}, "run_times": ["r²SCAN relaxation of the perfect supercell, in our DFT code (108 atoms): 33 s on 16 vCPUs (AMD EPYC).", "r²SCAN single points at the full cutoff, on the fine mesh with a search for lower electronic states, and on the coarse mesh, in our DFT code, 7 runs (107 to 108 atoms): 407 to 1,585 s each on 16 vCPUs (AMD EPYC, Intel Xeon).", "single points in PBEsol, RPBE, optB86b-vdW, in our DFT code, 4 runs (107 to 108 atoms): 71 to 3,752 s each on 8 vCPUs (AMD EPYC, Intel Xeon).", "relaxations of a reference crystal or molecule in each functional, in our DFT code, 8 runs (1 to 4 atoms): 5 to 22 s each on 8 vCPUs (AMD EPYC, Intel Xeon).", "a search for forms and paths with the learned potential PET-OMat-S 1.0, which only proposes structures (107 atoms): 218 s on 8 vCPUs (Intel Xeon).", "a stretch of the search for the lowest path, which is many r²SCAN relaxations and elastic bands, in our DFT code (107 atoms): 988 s on 16 vCPUs (AMD EPYC).", "r²SCAN single points at the full cutoff, on the fine mesh with a search for lower electronic states, and on the coarse mesh, in our DFT code, 2 runs (107 to 108 atoms): 664 to 1,001 s each on 32 vCPUs (AMD EPYC, Intel Xeon).", "a search for single sites' forms with the learned potential PET-OMat-S 1.0, which only proposes structures, 2 runs (107 to 108 atoms): 68 to 114 s each on 4 vCPUs (AMD EPYC, Intel Xeon).", "r²SCAN relaxations of one site, in our DFT code, 2 runs (107 to 108 atoms): 55 to 89 s each on 8 vCPUs (AMD EPYC)."]}